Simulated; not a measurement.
{"material": "amorphous Al₀.₇Ge₀.₃O₁.₆₅ on 4H-SiC", "family": "amorphous insulators on GaN and silicon carbide", "design": {"channel": "4H-SiC", "host": "Al", "guest": "Ge", "share": 0.3, "nitrogen": 0}, "what": "one periodic stack of amorphous Al₀.₇Ge₀.₃O₁.₆₅ and 4H-SiC(0001), with two interfaces", "formula": "Al30C120Ge13H24O83Si120", "method": "Quenched from the melt with the learned potential PET-MAD, and partly relaxed in r²SCAN with the channel's inner planes held. The barriers use this stack's line-up, HSE06 edges for the channel, and dielectric-dependent PBE0 edges for the vibrating glass. The channel is two mirrored halves, whose backs are capped with hydrogen and face each other across a gap.", "check_against_measurements": {"summary": "Barriers for holes were compared with 18 photoemission values from three groups, mostly of simple oxides on GaN. A change of insulator within one group's values was 0.63 eV off, against 1.03 eV for predicting no change, but among the metal oxides alone it was hardly better than predicting no change. Barriers for electrons failed the same check (1.6 eV off, no better than no change), and oxynitrides, the interface's own dipole and the other properties are unchecked.", "properties": {"barrier for holes": {"bar": "missed, with an error in a change of 0.63 eV, where 0.5 was allowed and predicting no change gives 1.03", "least_change_taken_as_resolved": "0.65 eV"}}, "failed": {"barrier for electrons": "an error in a change of 1.63 eV, against a bar of 0.50 and 1.60 for predicting no change"}}, "known_limit": "Against 12 measured cases on GaN and SiC, ten of this method's conduction edges were within about 0.8 eV, as often high as low. MgO's was about 3 eV too low, and that of an oxide of Al and Ti 1.5 eV too high. So a change in the barrier for electrons between insulators was no better than predicting none.", "caveats": ["By our own rule, a cell is partly crystallised if its cations' strongest Bragg peak is over half a perfect crystal's. Glassy ones have 0.15 to 0.4 of it, and some lie between.", "The hybrid's gaps of these glasses can miss those of real films by about 2 eV either way. Silica's is 9.9 eV against a measured 8.9 (Afanas'ev and Stesmans, 2000), and MgO's barriers on GaN are 2.3 eV for holes and 0.1 for electrons, against a measured 1.2 and 2.8 (Supardan and colleagues, 2019)."], "against_photoemission": "This very pair wasn't compared. In the check's Al₂O₃ on 4H-SiC, the insulator's conduction edge over the channel's valence edge is 0.82 eV below one group's measured value, and the barrier for holes is 0.71 eV above one group's measured value. This design may miss by another amount.", "quench_ps": 13.8, "partly_crystallised": false, "strongest_bragg_peak_of_the_cations": 0.255, "barriers_ev": {"electrons": 0.621, "holes": 2.897}, "r2scan_gap_at_one_k_point_ev": 0.053, "largest_force_left_ev_angstrom": 0.04, "structure_from_learned_potential": {"lattice_angstrom": [[9.228, 5.328, 0.0], [-9.228, 5.328, 0.0], [0.0, 0.0, 45.036]], "sites_fractional": [["Si", 0.0004, 0.5031, 0.6087], ["Si", 0.1654, 0.8388, 0.6086], ["Si", 0.0014, 0.0038, 0.6065], ["Si", 0.1672, 0.3386, 0.608], ["Si", 0.3388, 0.6689, 0.6096], ["Si", 0.3385, 0.1717, 0.6094], ["Si", 0.4978, 0.5012, 0.6082], ["Si", 0.6757, 0.8458, 0.6124], ["Si", 0.4971, 0.0004, 0.6111], ["Si", 0.6697, 0.3431, 0.6084], ["Si", 0.8352, 0.6705, 0.6058], ["Si", 0.839, 0.1718, 0.6097], ["C", 0.1692, 0.6715, 0.596], ["C", 0.3335, 0.0033, 0.5949], ["C", 0.1709, 0.1712, 0.5951], ["C", 0.3343, 0.5022, 0.5933], ["C", 0.5051, 0.8388, 0.5962], ["C", 0.5012, 0.3365, 0.5939], ["C", 0.6664, 0.6718, 0.596], ["C", 0.8362, 0.0061, 0.5941], ["C", 0.6678, 0.1705, 0.597], ["C", 0.836, 0.5041, 0.5932], ["C", 0.001, 0.8371, 0.5929], ["C", 0.0008, 0.3376, 0.5941], ["Si", 0.1673, 0.6675, 0.5534], ["Si", 0.3334, 0.0005, 0.5531], ["Si", 0.1679, 0.1677, 0.5529], ["Si", 0.3335, 0.5004, 0.5524], ["Si", 0.5014, 0.8345, 0.5539], ["Si", 0.4998, 0.3335, 0.5525], ["Si", 0.6659, 0.6681, 0.5533], ["Si", 0.833, 0.0008, 0.5528], ["Si", 0.6667, 0.1669, 0.5539], ["Si", 0.8337, 0.5002, 0.5521], ["Si", 0.0004, 0.8339, 0.5519], ["Si", 0.9999, 0.3339, 0.5527], ["C", 0.1667, 0.5, 0.5387], ["C", 0.3333, 0.8333, 0.5387], ["C", 0.1667, 1.0, 0.5387], ["C", 0.3333, 0.3333, 0.5387], ["C", 0.5, 0.6667, 0.5387], ["C", 0.5, 0.1667, 0.5387], ["C", 0.6667, 0.5, 0.5387], ["C", 0.8333, 0.8333, 0.5387], ["C", 0.6667, 1.0, 0.5387], ["C", 0.8333, 0.3333, 0.5387], ["C", 0.0, 0.6667, 0.5387], ["C", 0.0, 0.1667, 0.5387], ["Si", 0.1667, 0.5, 0.4967], ["Si", 0.3333, 0.8333, 0.4967], ["Si", 0.1667, 1.0, 0.4967], ["Si", 0.3333, 0.3333, 0.4967], ["Si", 0.5, 0.6667, 0.4967], ["Si", 0.5, 0.1667, 0.4967], ["Si", 0.6667, 0.5, 0.4967], ["Si", 0.8333, 0.8333, 0.4967], ["Si", 0.6667, 1.0, 0.4967], ["Si", 0.8333, 0.3333, 0.4967], ["Si", 0.0, 0.6667, 0.4967], ["Si", 0.0, 0.1667, 0.4967], ["C", 0.1667, 0.6667, 0.4827], ["C", 0.3333, 0.0, 0.4827], ["C", 0.1667, 0.1667, 0.4827], ["C", 0.3333, 0.5, 0.4827], ["C", 0.5, 0.8333, 0.4827], ["C", 0.5, 0.3333, 0.4827], ["C", 0.6667, 0.6667, 0.4827], ["C", 0.8333, 0.0, 0.4827], ["C", 0.6667, 0.1667, 0.4827], ["C", 0.8333, 0.5, 0.4827], ["C", 0.0, 0.8333, 0.4827], ["C", 0.0, 0.3333, 0.4827], ["Si", 0.1667, 0.6667, 0.4408], ["Si", 0.3333, 0.0, 0.4408], ["Si", 0.1667, 0.1667, 0.4408], ["Si", 0.3333, 0.5, 0.4408], ["Si", 0.5, 0.8333, 0.4408], ["Si", 0.5, 0.3333, 0.4408], ["Si", 0.6667, 0.6667, 0.4408], ["Si", 0.8333, 0.0, 0.4408], ["Si", 0.6667, 0.1667, 0.4408], ["Si", 0.8333, 0.5, 0.4408], ["Si", 0.0, 0.8333, 0.4408], ["Si", 0.0, 0.3333, 0.4408], ["C", 1.0, 0.5, 0.4269], ["C", 0.1667, 0.8333, 0.4269], ["C", 0.0, 0.0, 0.4269], ["C", 0.1667, 0.3333, 0.4269], ["C", 0.3333, 0.6667, 0.4269], ["C", 0.3333, 0.1667, 0.4269], ["C", 0.5, 0.5, 0.4269], ["C", 0.6667, 0.8333, 0.4269], ["C", 0.5, 1.0, 0.4269], ["C", 0.6667, 0.3333, 0.4269], ["C", 0.8333, 0.6667, 0.4269], ["C", 0.8333, 0.1667, 0.4269], ["Si", 1.0, 0.5, 0.3849], ["Si", 0.1667, 0.8333, 0.3849], ["Si", 0.0, 0.0, 0.3849], ["Si", 0.1667, 0.3333, 0.3849], ["Si", 0.3333, 0.6667, 0.3849], ["Si", 0.3333, 0.1667, 0.3849], ["Si", 0.5, 0.5, 0.3849], ["Si", 0.6667, 0.8333, 0.3849], ["Si", 0.5, 1.0, 0.3849], ["Si", 0.6667, 0.3333, 0.3849], ["Si", 0.8333, 0.6667, 0.3849], ["Si", 0.8333, 0.1667, 0.3849], ["C", 0.1667, 0.6667, 0.3709], ["C", 0.3333, 0.0, 0.3709], ["C", 0.1667, 0.1667, 0.3709], ["C", 0.3333, 0.5, 0.3709], ["C", 0.5, 0.8333, 0.3709], ["C", 0.5, 0.3333, 0.3709], ["C", 0.6667, 0.6667, 0.3709], ["C", 0.8333, 0.0, 0.3709], ["C", 0.6667, 0.1667, 0.3709], ["C", 0.8333, 0.5, 0.3709], ["C", 0.0, 0.8333, 0.3709], ["C", 0.0, 0.3333, 0.3709], ["H", 0.1667, 0.6667, 0.3471], ["H", 0.3333, 0.0, 0.3471], ["H", 0.1667, 0.1667, 0.3471], ["H", 0.3333, 0.5, 0.3471], ["H", 0.5, 0.8333, 0.3471], ["H", 0.5, 0.3333, 0.3471], ["H", 0.6667, 0.6667, 0.3471], ["H", 0.8333, 0.0, 0.3471], ["H", 0.6667, 0.1667, 0.3471], ["H", 0.8333, 0.5, 0.3471], ["H", 0.0, 0.8333, 0.3471], ["H", 0.0, 0.3333, 0.3471], ["Si", 0.9948, 0.4983, 0.9979], ["Si", 0.1622, 0.8332, 0.9989], ["Si", 0.0008, 0.9999, 0.9996], ["Si", 0.1713, 0.3302, 0.9976], ["Si", 0.3318, 0.6686, 0.9985], ["Si", 0.3319, 0.1599, 0.0024], ["Si", 0.5001, 0.5025, 0.9983], ["Si", 0.6638, 0.8361, 0.9982], ["Si", 0.497, 0.9979, 0.9999], ["Si", 0.6622, 0.3294, 0.9997], ["Si", 0.8337, 0.6674, 0.0006], ["Si", 0.832, 0.1684, 0.9982], ["C", 0.1626, 0.6651, 0.0128], ["C", 0.3317, 0.9951, 0.0152], ["C", 0.1667, 0.1651, 0.0146], ["C", 0.3326, 0.5006, 0.0128], ["C", 0.4982, 0.8336, 0.0144], ["C", 0.4976, 0.3333, 0.014], ["C", 0.6662, 0.6688, 0.0132], ["C", 0.8332, 0.0015, 0.0129], ["C", 0.6643, 0.1648, 0.0141], ["C", 0.829, 0.4974, 0.014], ["C", 0.9978, 0.8333, 0.0151], ["C", 0.0028, 0.3339, 0.0121], ["Si", 0.1658, 0.6662, 0.0548], ["Si", 0.333, 0.9984, 0.0562], ["Si", 0.1663, 0.1665, 0.0559], ["Si", 0.3329, 0.5, 0.0548], ["Si", 0.4997, 0.8335, 0.0556], ["Si", 0.4999, 0.334, 0.0556], ["Si", 0.6665, 0.6674, 0.0551], ["Si", 0.8331, 0.0002, 0.0549], ["Si", 0.6663, 0.1661, 0.0555], ["Si", 0.8326, 0.4994, 0.0555], ["Si", 0.9997, 0.8334, 0.0559], ["Si", 0.001, 0.3337, 0.0546], ["C", 0.1667, 0.5, 0.0698], ["C", 0.3333, 0.8333, 0.0698], ["C", 0.1667, 1.0, 0.0698], ["C", 0.3333, 0.3333, 0.0698], ["C", 0.5, 0.6667, 0.0698], ["C", 0.5, 0.1667, 0.0698], ["C", 0.6667, 0.5, 0.0698], ["C", 0.8333, 0.8333, 0.0698], ["C", 0.6667, 1.0, 0.0698], ["C", 0.8333, 0.3333, 0.0698], ["C", 0.0, 0.6667, 0.0698], ["C", 0.0, 0.1667, 0.0698], ["Si", 0.1667, 0.5, 0.1118], ["Si", 0.3333, 0.8333, 0.1118], ["Si", 0.1667, 1.0, 0.1118], ["Si", 0.3333, 0.3333, 0.1118], ["Si", 0.5, 0.6667, 0.1118], ["Si", 0.5, 0.1667, 0.1118], ["Si", 0.6667, 0.5, 0.1118], ["Si", 0.8333, 0.8333, 0.1118], ["Si", 0.6667, 1.0, 0.1118], ["Si", 0.8333, 0.3333, 0.1118], ["Si", 0.0, 0.6667, 0.1118], ["Si", 0.0, 0.1667, 0.1118], ["C", 0.1667, 0.6667, 0.1258], ["C", 0.3333, 0.0, 0.1258], ["C", 0.1667, 0.1667, 0.1258], ["C", 0.3333, 0.5, 0.1258], ["C", 0.5, 0.8333, 0.1258], ["C", 0.5, 0.3333, 0.1258], ["C", 0.6667, 0.6667, 0.1258], ["C", 0.8333, 0.0, 0.1258], ["C", 0.6667, 0.1667, 0.1258], ["C", 0.8333, 0.5, 0.1258], ["C", 0.0, 0.8333, 0.1258], ["C", 0.0, 0.3333, 0.1258], ["Si", 0.1667, 0.6667, 0.1677], ["Si", 0.3333, 0.0, 0.1677], ["Si", 0.1667, 0.1667, 0.1677], ["Si", 0.3333, 0.5, 0.1677], ["Si", 0.5, 0.8333, 0.1677], ["Si", 0.5, 0.3333, 0.1677], ["Si", 0.6667, 0.6667, 0.1677], ["Si", 0.8333, 0.0, 0.1677], ["Si", 0.6667, 0.1667, 0.1677], ["Si", 0.8333, 0.5, 0.1677], ["Si", 0.0, 0.8333, 0.1677], ["Si", 0.0, 0.3333, 0.1677], ["C", 1.0, 0.5, 0.1816], ["C", 0.1667, 0.8333, 0.1816], ["C", 0.0, 0.0, 0.1816], ["C", 0.1667, 0.3333, 0.1816], ["C", 0.3333, 0.6667, 0.1816], ["C", 0.3333, 0.1667, 0.1816], ["C", 0.5, 0.5, 0.1816], ["C", 0.6667, 0.8333, 0.1816], ["C", 0.5, 1.0, 0.1816], ["C", 0.6667, 0.3333, 0.1816], ["C", 0.8333, 0.6667, 0.1816], ["C", 0.8333, 0.1667, 0.1816], ["Si", 1.0, 0.5, 0.2236], ["Si", 0.1667, 0.8333, 0.2236], ["Si", 0.0, 0.0, 0.2236], ["Si", 0.1667, 0.3333, 0.2236], ["Si", 0.3333, 0.6667, 0.2236], ["Si", 0.3333, 0.1667, 0.2236], ["Si", 0.5, 0.5, 0.2236], ["Si", 0.6667, 0.8333, 0.2236], ["Si", 0.5, 1.0, 0.2236], ["Si", 0.6667, 0.3333, 0.2236], ["Si", 0.8333, 0.6667, 0.2236], ["Si", 0.8333, 0.1667, 0.2236], ["C", 0.1667, 0.6667, 0.2376], ["C", 0.3333, 0.0, 0.2376], ["C", 0.1667, 0.1667, 0.2376], ["C", 0.3333, 0.5, 0.2376], ["C", 0.5, 0.8333, 0.2376], ["C", 0.5, 0.3333, 0.2376], ["C", 0.6667, 0.6667, 0.2376], ["C", 0.8333, 0.0, 0.2376], ["C", 0.6667, 0.1667, 0.2376], ["C", 0.8333, 0.5, 0.2376], ["C", 0.0, 0.8333, 0.2376], ["C", 0.0, 0.3333, 0.2376], ["H", 0.1667, 0.6667, 0.2614], ["H", 0.3333, 0.0, 0.2614], ["H", 0.1667, 0.1667, 0.2614], ["H", 0.3333, 0.5, 0.2614], ["H", 0.5, 0.8333, 0.2614], ["H", 0.5, 0.3333, 0.2614], ["H", 0.6667, 0.6667, 0.2614], ["H", 0.8333, 0.0, 0.2614], ["H", 0.6667, 0.1667, 0.2614], ["H", 0.8333, 0.5, 0.2614], ["H", 0.0, 0.8333, 0.2614], ["H", 0.0, 0.3333, 0.2614], ["Al", 0.3858, 0.0519, 0.671], ["O", 0.3802, 0.0406, 0.893], ["Al", 0.9604, 0.0555, 0.9022], ["O", 0.4434, 0.6785, 0.7021], ["Al", 0.9936, 0.3507, 0.6718], ["O", 0.0524, 0.786, 0.8024], ["O", 0.8528, 0.383, 0.6898], ["Al", 0.8208, 0.2522, 0.9291], ["O", 0.4891, 0.9975, 0.9626], ["O", 0.038, 0.8197, 0.7422], ["O", 0.2462, 0.5025, 0.743], ["O", 0.5137, 0.4674, 0.8381], ["Ge", 0.1214, 0.2259, 0.777], ["Al", 0.5615, 0.1121, 0.8804], ["Ge", 0.2636, 0.6281, 0.7146], ["Ge", 0.9556, 0.2626, 0.8667], ["Al", 0.3949, 0.0946, 0.7905], ["O", 0.815, 0.628, 0.8661], ["Al", 0.6144, 0.0797, 0.8162], ["O", 0.6328, 0.0344, 0.8547], ["O", 0.9378, 0.9256, 0.6919], ["O", 0.4285, 0.2799, 0.9239], ["Ge", 0.7009, 0.6385, 0.8355], ["O", 0.9965, 0.9924, 0.6427], ["O", 0.647, 0.8447, 0.9629], ["O", 0.9635, 0.1972, 0.6952], ["O", 0.204, 0.218, 0.7433], ["Ge", 0.2444, 0.072, 0.8807], ["O", 0.3339, 0.1398, 0.9664], ["O", 0.5226, 0.2024, 0.6909], ["O", 0.851, 0.6748, 0.9642], ["O", 0.4914, 0.814, 0.9073], ["Al", 0.8516, 0.0233, 0.6719], ["O", 0.4535, 0.1022, 0.8283], ["Al", 0.6076, 0.7971, 0.7198], ["O", 0.3481, 0.7279, 0.8003], ["O", 0.633, 0.1589, 0.9167], ["O", 0.8247, 0.1769, 0.963], ["Al", 0.4454, 0.8439, 0.7727], ["O", 0.9021, 0.8766, 0.9123], ["Al", 0.3232, 0.4952, 0.6641], ["O", 0.9792, 0.4908, 0.6449], ["O", 0.5106, 0.0256, 0.7815], ["Al", 0.9942, 0.8383, 0.9449], ["O", 0.9276, 0.6914, 0.6911], ["O", 0.7517, 0.2143, 0.7378], ["O", 0.1769, 0.4794, 0.6882], ["O", 0.4444, 0.5138, 0.8973], ["O", 0.3318, 0.2362, 0.8594], ["O", 0.7094, 0.8773, 0.6476], ["Ge", 0.3005, 0.3871, 0.7269], ["Al", 0.5091, 0.3499, 0.6681], ["O", 0.6255, 0.3015, 0.8658], ["Al", 0.3279, 0.4098, 0.8661], ["O", 0.9271, 0.1982, 0.9088], ["O", 0.7365, 0.9734, 0.7086], ["O", 0.6722, 0.3801, 0.6438], ["Al", 0.7369, 0.9352, 0.8471], ["Al", 0.2445, 0.6106, 0.8267], ["O", 0.7031, 0.6958, 0.7247], ["O", 0.3479, 0.6504, 0.6444], ["O", 0.7721, 0.541, 0.8125], ["O", 0.3611, 0.8254, 0.7385], ["Al", 0.4946, 0.2834, 0.8384], ["Al", 0.8793, 0.5518, 0.9375], ["Ge", 0.9562, 0.5969, 0.8062], ["O", 0.1068, 0.0795, 0.7976], ["O", 0.9682, 0.492, 0.9626], ["Al", 0.865, 0.1401, 0.7284], ["O", 0.4576, 0.288, 0.7963], ["Al", 0.2525, 0.2122, 0.9423], ["O", 0.8765, 0.8871, 0.7633], ["Al", 0.8924, 0.7931, 0.7195], ["Al", 0.4796, 0.6867, 0.883], ["O", 0.099, 0.9178, 0.8662], ["Al", 0.6281, 0.5095, 0.7287], ["Ge", 0.7855, 0.336, 0.7688], ["O", 0.1541, 0.1192, 0.9096], ["O", 0.4763, 0.4797, 0.6446], ["Ge", 0.7216, 0.8327, 0.787], ["O", 0.3706, 0.3866, 0.692], ["O", 0.4732, 0.9929, 0.6466], ["O", 0.3639, 0.1817, 0.6464], ["O", 0.6959, 0.961, 0.8087], ["O", 0.647, 0.3131, 0.9639], ["O", 0.9993, 0.7113, 0.9168], ["O", 0.1466, 0.8426, 0.9638], ["Al", 0.8371, 0.5197, 0.6685], ["O", 0.9462, 0.502, 0.7727], ["O", 0.8144, 0.8205, 0.8205], ["Ge", 0.9936, 0.8386, 0.6636], ["O", 0.1397, 0.6852, 0.7114], ["O", 0.191, 0.3113, 0.9623], ["O", 0.736, 0.2576, 0.8031], ["O", 0.1417, 0.3189, 0.8675], ["O", 0.1657, 0.3494, 0.6439], ["O", 0.901, 0.0472, 0.8647], ["Ge", 0.4483, 0.4497, 0.791], ["Al", 0.7525, 0.4534, 0.8863], ["O", 0.8534, 0.6752, 0.6421], ["O", 0.014, 0.9983, 0.9636], ["O", 0.1528, 0.8547, 0.6451], ["O", 0.9571, 0.1999, 0.7638], ["O", 0.705, 0.5175, 0.918], ["O", 0.2586, 0.3887, 0.797], ["O", 0.6835, 0.3945, 0.7452], ["O", 0.6606, 0.4667, 0.693], ["O", 0.2529, 0.9734, 0.6984], ["O", 0.3446, 0.6899, 0.9632], ["Al", 0.5292, 0.4701, 0.9269], ["O", 0.065, 0.5633, 0.83], ["Ge", 0.2172, 0.8613, 0.7287], ["Al", 0.6894, 0.3005, 0.7098], ["Al", 0.9534, 0.7825, 0.8865], ["O", 0.863, 0.1769, 0.6459], ["O", 0.4672, 0.4562, 0.7495], ["O", 0.5053, 0.5097, 0.9628], ["Ge", 0.0569, 0.9142, 0.7779], ["Al", 0.4932, 0.8349, 0.9453], ["O", 0.6356, 0.7501, 0.8598], ["Al", 0.5024, 0.1688, 0.9424], ["O", 0.8664, 0.4181, 0.9094], ["O", 0.5919, 0.6331, 0.7961], ["O", 0.2531, 0.9893, 0.7657], ["O", 0.3401, 0.588, 0.8552], ["O", 0.5928, 0.8246, 0.7588]]}, "structure_after_r2scan": {"lattice_angstrom": [[9.228, 5.328, 0.0], [-9.228, 5.328, 0.0], [0.0, 0.0, 45.036]], "sites_fractional": [["Si", 0.0001, 0.5002, 0.6085], ["Si", 0.1641, 0.8366, 0.6088], ["Si", 0.9992, 0.0007, 0.6068], ["Si", 0.1646, 0.3347, 0.6077], ["Si", 0.3363, 0.6647, 0.6101], ["Si", 0.338, 0.1689, 0.6088], ["Si", 0.498, 0.4984, 0.6074], ["Si", 0.6735, 0.8418, 0.6121], ["Si", 0.4957, 0.997, 0.6107], ["Si", 0.6692, 0.3396, 0.6078], ["Si", 0.8342, 0.6672, 0.606], ["Si", 0.8365, 0.1681, 0.609], ["C", 0.1684, 0.6693, 0.5964], ["C", 0.3322, 0.0003, 0.5948], ["C", 0.1691, 0.168, 0.5954], ["C", 0.3327, 0.499, 0.5936], ["C", 0.5025, 0.8342, 0.5965], ["C", 0.5008, 0.3338, 0.5936], ["C", 0.6661, 0.6691, 0.5959], ["C", 0.8344, 0.0027, 0.594], ["C", 0.666, 0.167, 0.5967], ["C", 0.8357, 0.5017, 0.5933], ["C", 0.9994, 0.8345, 0.5932], ["C", 0.9993, 0.3346, 0.5939], ["Si", 0.1674, 0.6674, 0.5535], ["Si", 0.3333, 1.0, 0.553], ["Si", 0.1676, 0.1672, 0.5529], ["Si", 0.3333, 0.5, 0.5524], ["Si", 0.501, 0.8337, 0.5539], ["Si", 0.4999, 0.3331, 0.5523], ["Si", 0.6662, 0.6678, 0.5532], ["Si", 0.833, 0.0003, 0.5527], ["Si", 0.6665, 0.1664, 0.5536], ["Si", 0.834, 0.5001, 0.5521], ["Si", 0.0002, 0.8337, 0.552], ["Si", 0.9998, 0.3336, 0.5525], ["C", 0.1667, 0.5, 0.5387], ["C", 0.3333, 0.8333, 0.5387], ["C", 0.1667, 1.0, 0.5387], ["C", 0.3333, 0.3333, 0.5387], ["C", 0.5, 0.6667, 0.5387], ["C", 0.5, 0.1667, 0.5387], ["C", 0.6667, 0.5, 0.5387], ["C", 0.8333, 0.8333, 0.5387], ["C", 0.6667, 1.0, 0.5387], ["C", 0.8333, 0.3333, 0.5387], ["C", 0.0, 0.6667, 0.5387], ["C", 0.0, 0.1667, 0.5387], ["Si", 0.1667, 0.5, 0.4967], ["Si", 0.3333, 0.8333, 0.4967], ["Si", 0.1667, 1.0, 0.4967], ["Si", 0.3333, 0.3333, 0.4967], ["Si", 0.5, 0.6667, 0.4967], ["Si", 0.5, 0.1667, 0.4967], ["Si", 0.6667, 0.5, 0.4967], ["Si", 0.8333, 0.8333, 0.4967], ["Si", 0.6667, 1.0, 0.4967], ["Si", 0.8333, 0.3333, 0.4967], ["Si", 0.0, 0.6667, 0.4967], ["Si", 0.0, 0.1667, 0.4967], ["C", 0.1667, 0.6667, 0.4827], ["C", 0.3333, 0.0, 0.4827], ["C", 0.1667, 0.1667, 0.4827], ["C", 0.3333, 0.5, 0.4827], ["C", 0.5, 0.8333, 0.4827], ["C", 0.5, 0.3333, 0.4827], ["C", 0.6667, 0.6667, 0.4827], ["C", 0.8333, 0.0, 0.4827], ["C", 0.6667, 0.1667, 0.4827], ["C", 0.8333, 0.5, 0.4827], ["C", 0.0, 0.8333, 0.4827], ["C", 0.0, 0.3333, 0.4827], ["Si", 0.1667, 0.6667, 0.4408], ["Si", 0.3333, 0.0, 0.4408], ["Si", 0.1667, 0.1667, 0.4408], ["Si", 0.3333, 0.5, 0.4408], ["Si", 0.5, 0.8333, 0.4408], ["Si", 0.5, 0.3333, 0.4408], ["Si", 0.6667, 0.6667, 0.4408], ["Si", 0.8333, 0.0, 0.4408], ["Si", 0.6667, 0.1667, 0.4408], ["Si", 0.8333, 0.5, 0.4408], ["Si", 0.0, 0.8333, 0.4408], ["Si", 0.0, 0.3333, 0.4408], ["C", 1.0, 0.5, 0.4269], ["C", 0.1667, 0.8333, 0.4269], ["C", 0.0, 0.0, 0.4269], ["C", 0.1667, 0.3333, 0.4269], ["C", 0.3333, 0.6667, 0.4269], ["C", 0.3333, 0.1667, 0.4269], ["C", 0.5, 0.5, 0.4269], ["C", 0.6667, 0.8333, 0.4269], ["C", 0.5, 1.0, 0.4269], ["C", 0.6667, 0.3333, 0.4269], ["C", 0.8333, 0.6667, 0.4269], ["C", 0.8333, 0.1667, 0.4269], ["Si", 1.0, 0.5, 0.3849], ["Si", 0.1667, 0.8333, 0.3849], ["Si", 0.0, 0.0, 0.3849], ["Si", 0.1667, 0.3333, 0.3849], ["Si", 0.3333, 0.6667, 0.3849], ["Si", 0.3333, 0.1667, 0.3849], ["Si", 0.5, 0.5, 0.3849], ["Si", 0.6667, 0.8333, 0.3849], ["Si", 0.5, 1.0, 0.3849], ["Si", 0.6667, 0.3333, 0.3849], ["Si", 0.8333, 0.6667, 0.3849], ["Si", 0.8333, 0.1667, 0.3849], ["C", 0.1667, 0.6667, 0.3709], ["C", 0.3333, 0.0, 0.3709], ["C", 0.1667, 0.1667, 0.3709], ["C", 0.3333, 0.5, 0.3709], ["C", 0.5, 0.8333, 0.3709], ["C", 0.5, 0.3333, 0.3709], ["C", 0.6667, 0.6667, 0.3709], ["C", 0.8333, 0.0, 0.3709], ["C", 0.6667, 0.1667, 0.3709], ["C", 0.8333, 0.5, 0.3709], ["C", 0.0, 0.8333, 0.3709], ["C", 0.0, 0.3333, 0.3709], ["H", 0.1667, 0.6667, 0.3471], ["H", 0.3333, 0.0, 0.3471], ["H", 0.1667, 0.1667, 0.3471], ["H", 0.3333, 0.5, 0.3471], ["H", 0.5, 0.8333, 0.3471], ["H", 0.5, 0.3333, 0.3471], ["H", 0.6667, 0.6667, 0.3471], ["H", 0.8333, 0.0, 0.3471], ["H", 0.6667, 0.1667, 0.3471], ["H", 0.8333, 0.5, 0.3471], ["H", 0.0, 0.8333, 0.3471], ["H", 0.0, 0.3333, 0.3471], ["Si", 0.9969, 0.4982, 0.9984], ["Si", 0.1652, 0.8344, 0.9991], ["Si", 0.001, 0.9987, 0.9994], ["Si", 0.1727, 0.3294, 0.9973], ["Si", 0.3337, 0.669, 0.9985], ["Si", 0.3333, 0.1603, 0.002], ["Si", 0.5023, 0.502, 0.9984], ["Si", 0.6651, 0.8358, 0.9983], ["Si", 0.4987, 0.9984, 0.9999], ["Si", 0.6634, 0.3291, 0.9996], ["Si", 0.8348, 0.6662, 0.0005], ["Si", 0.8347, 0.169, 0.998], ["C", 0.1631, 0.6641, 0.0131], ["C", 0.3326, 0.9949, 0.0151], ["C", 0.1662, 0.163, 0.0143], ["C", 0.3327, 0.4991, 0.0126], ["C", 0.4981, 0.8326, 0.0145], ["C", 0.4977, 0.3321, 0.0141], ["C", 0.6668, 0.6678, 0.0131], ["C", 0.8328, 0.0, 0.0129], ["C", 0.6654, 0.1637, 0.014], ["C", 0.8288, 0.4959, 0.014], ["C", 0.9974, 0.8314, 0.0152], ["C", 0.0036, 0.3326, 0.0122], ["Si", 0.1666, 0.6667, 0.0551], ["Si", 0.3336, 0.9989, 0.0562], ["Si", 0.1666, 0.1666, 0.0557], ["Si", 0.3334, 0.5003, 0.0549], ["Si", 0.5003, 0.8339, 0.0557], ["Si", 0.5004, 0.3341, 0.0557], ["Si", 0.6672, 0.6676, 0.0552], ["Si", 0.8337, 0.0005, 0.055], ["Si", 0.6669, 0.1664, 0.0556], ["Si", 0.8328, 0.4995, 0.0556], ["Si", 0.0003, 0.8337, 0.0561], ["Si", 0.0017, 0.3338, 0.0547], ["C", 0.1667, 0.5, 0.0698], ["C", 0.3333, 0.8333, 0.0698], ["C", 0.1667, 1.0, 0.0698], ["C", 0.3333, 0.3333, 0.0698], ["C", 0.5, 0.6667, 0.0698], ["C", 0.5, 0.1667, 0.0698], ["C", 0.6667, 0.5, 0.0698], ["C", 0.8333, 0.8333, 0.0698], ["C", 0.6667, 1.0, 0.0698], ["C", 0.8333, 0.3333, 0.0698], ["C", 0.0, 0.6667, 0.0698], ["C", 0.0, 0.1667, 0.0698], ["Si", 0.1667, 0.5, 0.1118], ["Si", 0.3333, 0.8333, 0.1118], ["Si", 0.1667, 1.0, 0.1118], ["Si", 0.3333, 0.3333, 0.1118], ["Si", 0.5, 0.6667, 0.1118], ["Si", 0.5, 0.1667, 0.1118], ["Si", 0.6667, 0.5, 0.1118], ["Si", 0.8333, 0.8333, 0.1118], ["Si", 0.6667, 1.0, 0.1118], ["Si", 0.8333, 0.3333, 0.1118], ["Si", 0.0, 0.6667, 0.1118], ["Si", 0.0, 0.1667, 0.1118], ["C", 0.1667, 0.6667, 0.1258], ["C", 0.3333, 0.0, 0.1258], ["C", 0.1667, 0.1667, 0.1258], ["C", 0.3333, 0.5, 0.1258], ["C", 0.5, 0.8333, 0.1258], ["C", 0.5, 0.3333, 0.1258], ["C", 0.6667, 0.6667, 0.1258], ["C", 0.8333, 0.0, 0.1258], ["C", 0.6667, 0.1667, 0.1258], ["C", 0.8333, 0.5, 0.1258], ["C", 0.0, 0.8333, 0.1258], ["C", 0.0, 0.3333, 0.1258], ["Si", 0.1667, 0.6667, 0.1677], ["Si", 0.3333, 0.0, 0.1677], ["Si", 0.1667, 0.1667, 0.1677], ["Si", 0.3333, 0.5, 0.1677], ["Si", 0.5, 0.8333, 0.1677], ["Si", 0.5, 0.3333, 0.1677], ["Si", 0.6667, 0.6667, 0.1677], ["Si", 0.8333, 0.0, 0.1677], ["Si", 0.6667, 0.1667, 0.1677], ["Si", 0.8333, 0.5, 0.1677], ["Si", 0.0, 0.8333, 0.1677], ["Si", 0.0, 0.3333, 0.1677], ["C", 1.0, 0.5, 0.1816], ["C", 0.1667, 0.8333, 0.1816], ["C", 0.0, 0.0, 0.1816], ["C", 0.1667, 0.3333, 0.1816], ["C", 0.3333, 0.6667, 0.1816], ["C", 0.3333, 0.1667, 0.1816], ["C", 0.5, 0.5, 0.1816], ["C", 0.6667, 0.8333, 0.1816], ["C", 0.5, 1.0, 0.1816], ["C", 0.6667, 0.3333, 0.1816], ["C", 0.8333, 0.6667, 0.1816], ["C", 0.8333, 0.1667, 0.1816], ["Si", 1.0, 0.5, 0.2236], ["Si", 0.1667, 0.8333, 0.2236], ["Si", 0.0, 0.0, 0.2236], ["Si", 0.1667, 0.3333, 0.2236], ["Si", 0.3333, 0.6667, 0.2236], ["Si", 0.3333, 0.1667, 0.2236], ["Si", 0.5, 0.5, 0.2236], ["Si", 0.6667, 0.8333, 0.2236], ["Si", 0.5, 1.0, 0.2236], ["Si", 0.6667, 0.3333, 0.2236], ["Si", 0.8333, 0.6667, 0.2236], ["Si", 0.8333, 0.1667, 0.2236], ["C", 0.1667, 0.6667, 0.2376], ["C", 0.3333, 0.0, 0.2376], ["C", 0.1667, 0.1667, 0.2376], ["C", 0.3333, 0.5, 0.2376], ["C", 0.5, 0.8333, 0.2376], ["C", 0.5, 0.3333, 0.2376], ["C", 0.6667, 0.6667, 0.2376], ["C", 0.8333, 0.0, 0.2376], ["C", 0.6667, 0.1667, 0.2376], ["C", 0.8333, 0.5, 0.2376], ["C", 0.0, 0.8333, 0.2376], ["C", 0.0, 0.3333, 0.2376], ["H", 0.1667, 0.6667, 0.2614], ["H", 0.3333, 0.0, 0.2614], ["H", 0.1667, 0.1667, 0.2614], ["H", 0.3333, 0.5, 0.2614], ["H", 0.5, 0.8333, 0.2614], ["H", 0.5, 0.3333, 0.2614], ["H", 0.6667, 0.6667, 0.2614], ["H", 0.8333, 0.0, 0.2614], ["H", 0.6667, 0.1667, 0.2614], ["H", 0.8333, 0.5, 0.2614], ["H", 0.0, 0.8333, 0.2614], ["H", 0.0, 0.3333, 0.2614], ["Al", 0.3845, 0.0476, 0.6698], ["O", 0.3887, 0.0383, 0.8938], ["Al", 0.9668, 0.0472, 0.9013], ["O", 0.4452, 0.6812, 0.7015], ["Al", 0.9885, 0.335, 0.6697], ["O", 0.0425, 0.7722, 0.8035], ["O", 0.8547, 0.3748, 0.6894], ["Al", 0.8251, 0.2441, 0.9282], ["O", 0.4902, 0.9964, 0.9626], ["O", 0.0445, 0.8122, 0.7421], ["O", 0.2569, 0.5024, 0.7448], ["O", 0.5279, 0.4668, 0.8452], ["Ge", 0.1075, 0.2113, 0.7746], ["Al", 0.5685, 0.106, 0.8798], ["Ge", 0.2699, 0.6203, 0.7157], ["Ge", 0.9691, 0.2526, 0.8657], ["Al", 0.4015, 0.0959, 0.7925], ["O", 0.827, 0.6239, 0.8668], ["Al", 0.6189, 0.071, 0.8153], ["O", 0.643, 0.0303, 0.8543], ["O", 0.9316, 0.9146, 0.6927], ["O", 0.4348, 0.279, 0.9231], ["Ge", 0.7021, 0.627, 0.8378], ["O", 0.9892, 0.9863, 0.6434], ["O", 0.6463, 0.8426, 0.963], ["O", 0.9589, 0.1854, 0.694], ["O", 0.1834, 0.2043, 0.7397], ["Ge", 0.2538, 0.0697, 0.8807], ["O", 0.3362, 0.1404, 0.966], ["O", 0.5205, 0.1956, 0.6902], ["O", 0.8536, 0.6711, 0.9642], ["O", 0.4939, 0.817, 0.9075], ["Al", 0.8485, 0.0127, 0.6709], ["O", 0.467, 0.104, 0.8295], ["Al", 0.6076, 0.7898, 0.7195], ["O", 0.3491, 0.728, 0.8027], ["O", 0.6385, 0.1531, 0.9165], ["O", 0.8309, 0.1769, 0.9628], ["Al", 0.4339, 0.8336, 0.7729], ["O", 0.9079, 0.8699, 0.9116], ["Al", 0.3249, 0.4834, 0.6629], ["O", 0.9814, 0.4848, 0.6449], ["O", 0.5062, 0.0163, 0.7816], ["Al", 0.9959, 0.8336, 0.945], ["O", 0.9314, 0.6866, 0.6921], ["O", 0.7431, 0.2055, 0.7363], ["O", 0.1864, 0.4492, 0.6925], ["O", 0.4471, 0.5154, 0.8994], ["O", 0.3391, 0.2319, 0.8596], ["O", 0.7045, 0.8699, 0.6475], ["Ge", 0.2752, 0.3721, 0.7222], ["Al", 0.5113, 0.344, 0.6669], ["O", 0.6366, 0.296, 0.8665], ["Al", 0.3445, 0.4122, 0.8666], ["O", 0.9295, 0.1882, 0.9075], ["O", 0.7316, 0.9655, 0.7083], ["O", 0.6735, 0.3747, 0.6434], ["Al", 0.7426, 0.926, 0.8459], ["Al", 0.246, 0.6141, 0.8293], ["O", 0.6943, 0.6825, 0.7234], ["O", 0.3385, 0.6381, 0.6451], ["O", 0.7672, 0.5256, 0.8146], ["O", 0.326, 0.7972, 0.741], ["Al", 0.5077, 0.287, 0.8392], ["Al", 0.8844, 0.5471, 0.9377], ["Ge", 0.9508, 0.5837, 0.807], ["O", 0.0641, 0.061, 0.7968], ["O", 0.973, 0.4921, 0.9632], ["Al", 0.8571, 0.1331, 0.7268], ["O", 0.4645, 0.2913, 0.7981], ["Al", 0.2603, 0.2157, 0.9415], ["O", 0.8641, 0.8526, 0.7624], ["Al", 0.8875, 0.7849, 0.7215], ["Al", 0.4851, 0.6872, 0.8843], ["O", 0.11, 0.9128, 0.8666], ["Al", 0.617, 0.4956, 0.7266], ["Ge", 0.7843, 0.3281, 0.7675], ["O", 0.1598, 0.1146, 0.9096], ["O", 0.4773, 0.4749, 0.6438], ["Ge", 0.7084, 0.8093, 0.7861], ["O", 0.3782, 0.3799, 0.6908], ["O", 0.4709, 0.9862, 0.6462], ["O", 0.3643, 0.1779, 0.6458], ["O", 0.6942, 0.9475, 0.8077], ["O", 0.6477, 0.3106, 0.9638], ["O", 0.0063, 0.7067, 0.9175], ["O", 0.1499, 0.8443, 0.9641], ["Al", 0.8407, 0.5139, 0.6683], ["O", 0.9445, 0.494, 0.7731], ["O", 0.8021, 0.8021, 0.8201], ["Ge", 0.9891, 0.8322, 0.6641], ["O", 0.146, 0.667, 0.7026], ["O", 0.1928, 0.3085, 0.962], ["O", 0.7386, 0.2478, 0.8017], ["O", 0.1553, 0.3169, 0.868], ["O", 0.1586, 0.3442, 0.644], ["O", 0.9113, 0.0422, 0.8631], ["Ge", 0.4354, 0.4337, 0.7852], ["Al", 0.7605, 0.4489, 0.8865], ["O", 0.8535, 0.6694, 0.6427], ["O", 0.0076, 0.9896, 0.9636], ["O", 0.1509, 0.8553, 0.6454], ["O", 0.9473, 0.1969, 0.7617], ["O", 0.7114, 0.5124, 0.918], ["O", 0.25, 0.3659, 0.795], ["O", 0.6845, 0.3922, 0.7445], ["O", 0.665, 0.459, 0.6919], ["O", 0.2533, 0.968, 0.6978], ["O", 0.3448, 0.6894, 0.9632], ["Al", 0.5367, 0.469, 0.9271], ["O", 0.0632, 0.555, 0.8313], ["Ge", 0.1955, 0.8284, 0.7222], ["Al", 0.6883, 0.2965, 0.7086], ["Al", 0.9647, 0.7769, 0.8866], ["O", 0.8593, 0.1707, 0.6453], ["O", 0.452, 0.4293, 0.7459], ["O", 0.509, 0.5048, 0.963], ["Ge", 0.0588, 0.9064, 0.7792], ["Al", 0.4935, 0.8346, 0.9454], ["O", 0.6446, 0.749, 0.8623], ["Al", 0.5071, 0.1662, 0.9417], ["O", 0.8733, 0.4126, 0.9097], ["O", 0.5751, 0.6094, 0.7954], ["O", 0.2486, 0.0005, 0.772], ["O", 0.3461, 0.5878, 0.8564], ["O", 0.5795, 0.8091, 0.7584]]}, "definitions": "The barrier for holes is the channel's valence edge less the insulator's, and that for electrons is the insulator's conduction edge less the channel's. By our own rule, the glass's valence edge passes over one filled level for every 20 anions, which in oxides usually puts it 0.2 to 0.7 eV under the highest, and with nitrogen can put it further. Its conduction edge passes over up to as many empty levels that are spread over fewer than ten atoms.", "run_times": ["r²SCAN and HSE06 on the channel's crystal (8 atoms): 8 s on 16 vCPUs (Intel Xeon).", "melt, quench and vibrations of the glass with PET-MAD, 6 runs (122 atoms): 4,022 to 5,899 s each on 4 vCPUs (AMD EPYC).", "r²SCAN relaxation of the glass in the DFT code, 5 runs (122 atoms): 102 to 635 s each on 16 vCPUs (AMD EPYC, Intel Xeon).", "levels of the glass in the DFT code, once with HSE06 and twice with dielectric-dependent PBE0, 5 runs (122 atoms): 272 to 422 s each on 16 vCPUs (AMD EPYC).", "r²SCAN relaxation of the glass in the DFT code, with no result: 557 s on 16 vCPUs (Intel Xeon).", "melt and quench of the insulator on the channel with PET-MAD, 10 runs (294 atoms): 776 to 1,284 s each on 16 vCPUs (AMD EPYC, Intel Xeon).", "r²SCAN relaxation of the stack in the DFT code, 10 runs (390 atoms): 145 to 446 s each on 16 vCPUs (AMD EPYC, Intel Xeon)."]}